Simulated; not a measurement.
{"series": "A molecule breaks one of a surface atom's bonds (the etchant: HF; the surface: β-Si₃N₄(10-10) with 4.5 NH₂ and 4.5 NH per nm²; the site: 1; the bond: to *N (a back bond); the atom's end groups: (NH₂); the atom's bonds to the solid: 3)", "what_changes": "the proton's relay", "about": "These values are gathered from the members' own records, and the series may have further members that aren't given here. A pair of members is compared in the methods that have both. The methods disagree on it if two put it in opposite orders, each by more than any stated margin, and it's otherwise too close to tell if one is within that margin. Signs are counted likewise. A percentage is null where the mean size is within the margin. Agreement between methods doesn't show that they're right.", "quantities": [{"quantity": "the barrier from the lowest earlier minimum on the surface to the saddle, in eV", "methods_and_checks": [{"for": ["HF", "a group of the surface", "none"], "about": "Plane-wave PAW DFT on slabs in VASP 6.6.1, with no zero-point terms. A learned potential proposed the structures, r²SCAN+rVV10 converged them, and any other method is a single point on those. Where 17 saddles from the same search were set against experiments, mostly for small molecules on silicon and metals, r²SCAN+rVV10's energy from the gas was off by 0.38 eV on average (70% of their mean size), and too low in 16. Against seven measured activation energies of eliminations from silanes, halodisilanes and germanes in the gas, r²SCAN+rVV10 with zero-point terms was off by 0.18 eV on average (8%), and missed our mark on the changes between like reactions (0.28 eV off, or about 100% of their mean size). On those molecules ωB97M-V (7%) and CCSD(T) (5%) met our marks. The highest step of one atom's removal didn't predict the measured activation energies of eight whole etches of Si and SiO₂, and missed our mark. Three of those, all by halogens or their atoms, had a stage for which no path to a stable product was found, and the other five were off by 0.8 eV on average (about 80%). These checks, and any counts of repeated searches, are from calculations in our DFT code, another code. The quickest 26 of 28 steps that were searched afresh in both codes had the same sort of outcome, though in one a search found only a part of the path. Their r²SCAN+rVV10 barriers and other energies differed by a mean 0.018 eV (under 2%), and by at most 0.05 eV but for two reaction energies (0.13 and 0.28 eV), whose searches probably found different products. The other 2 weren't compared. RPBE has no dispersion term, so can put a state that dispersion binds, as it does a large adsorbed molecule, far too high. The methods' agreement is therefore also counted without it. A value “on a cluster” is a hybrid's on the slab, corrected to the named method on a cluster that is cut from it, and so isn't independent of that hybrid's."}, {"for": ["H₂O", "NH₃"], "about": "Plane-wave PAW DFT on slabs in VASP 6.6.1, with no zero-point terms. A learned potential proposed the structures, r²SCAN+rVV10 converged them, and any other method is a single point on those. Where 17 saddles from the same search were set against experiments, mostly for small molecules on silicon and metals, r²SCAN+rVV10's energy from the gas was off by 0.38 eV on average (70% of their mean size), and too low in 16. Against seven measured activation energies of eliminations from silanes, halodisilanes and germanes in the gas, r²SCAN+rVV10 with zero-point terms was off by 0.18 eV on average (8%), and missed our mark on the changes between like reactions (0.28 eV off, or about 100% of their mean size). On those molecules ωB97M-V (7%) and CCSD(T) (5%) met our marks. The highest step of one atom's removal didn't predict the measured activation energies of eight whole etches of Si and SiO₂, and missed our mark. Three of those, all by halogens or their atoms, had a stage for which no path to a stable product was found, and the other five were off by 0.8 eV on average (about 80%). These checks, and any counts of repeated searches, are from calculations in our DFT code, another code. The quickest 26 of 28 steps that were searched afresh in both codes had the same sort of outcome, though in one a search found only a part of the path. Their r²SCAN+rVV10 barriers and other energies differed by a mean 0.018 eV (under 2%), and by at most 0.05 eV but for two reaction energies (0.13 and 0.28 eV), whose searches probably found different products. The other 2 weren't compared. RPBE has no dispersion term, so can put a state that dispersion binds, as it does a large adsorbed molecule, far too high. The methods' agreement is therefore also counted without it."}], "members": [{"member": "HF", "note": "Its own record lists a doubt. Its path starts with one bond already parted, for which no saddle was located. In its adsorbed complex a proton is shared or has passed to a base.", "r²SCAN+rVV10": 2.02, "CCSD(T) on a cluster": 2.07, "HSE06-D3(BJ)": 2.12, "rev-vdW-DF2": 1.96, "RPBE": 1.98, "ωB97M-V on a cluster": 2.01}, {"member": "H₂O", "note": "No path was found."}, {"member": "NH₃", "note": "No path was found."}, {"member": "a group of the surface", "r²SCAN+rVV10": 1.91, "HSE06-D3(BJ)": 2.09, "rev-vdW-DF2": 1.89, "RPBE": 1.85, "ωB97M-V on a cluster": 2.04}, {"member": "none", "note": "Its own record lists a doubt.", "r²SCAN+rVV10": 1.7, "CCSD(T) on a cluster": 1.96, "HSE06-D3(BJ)": 1.82, "rev-vdW-DF2": 1.6, "RPBE": 1.67, "ωB97M-V on a cluster": 1.83}], "agreement": {"margin": 0.03, "all methods but CCSD(T) on a cluster and RPBE and ωB97M-V on a cluster": {"on_each_member's_sign": {"agree": 3, "disagree": 0}, "on_each_pair's_order": {"agree": 2, "disagree": 0, "too_close_to_tell": 1}}, "all methods": {"on_each_member's_sign": {"agree": 3, "disagree": 0}, "on_each_pair's_order": {"agree": 2, "disagree": 0, "too_close_to_tell": 1}}, "HSE06-D3(BJ) against r²SCAN+rVV10": {"on_each_member's_sign": {"agree": 3, "disagree": 0}, "on_each_pair's_order": {"agree": 2, "disagree": 0, "too_close_to_tell": 1}, "mean_difference": 0.133, "mean_absolute_difference_as_percent_of_the_mean_size": 7.1, "mean_absolute_difference_in_changes_between_members_as_percent_of_their_mean_size": 25.0}, "rev-vdW-DF2 against r²SCAN+rVV10": {"on_each_member's_sign": {"agree": 3, "disagree": 0}, "on_each_pair's_order": {"agree": 3, "disagree": 0}, "mean_difference": -0.06, "mean_absolute_difference_as_percent_of_the_mean_size": 3.2, "mean_absolute_difference_in_changes_between_members_as_percent_of_their_mean_size": 25.0}, "RPBE against r²SCAN+rVV10": {"on_each_member's_sign": {"agree": 3, "disagree": 0}, "on_each_pair's_order": {"agree": 3, "disagree": 0}, "mean_difference": -0.0433, "mean_absolute_difference_as_percent_of_the_mean_size": 2.3, "mean_absolute_difference_in_changes_between_members_as_percent_of_their_mean_size": 9.4}, "ωB97M-V on a cluster against r²SCAN+rVV10": {"on_each_member's_sign": {"agree": 3, "disagree": 0}, "on_each_pair's_order": {"agree": 2, "disagree": 0, "too_close_to_tell": 1}, "mean_difference": 0.0833, "mean_absolute_difference_as_percent_of_the_mean_size": 4.8, "mean_absolute_difference_in_changes_between_members_as_percent_of_their_mean_size": 43.8}, "CCSD(T) on a cluster against r²SCAN+rVV10": {"on_each_member's_sign": {"agree": 2, "disagree": 0}, "on_each_pair's_order": {"agree": 1, "disagree": 0}, "mean_difference": 0.155, "mean_absolute_difference_as_percent_of_the_mean_size": 8.3, "mean_absolute_difference_in_changes_between_members_as_percent_of_their_mean_size": 65.6}}}, {"quantity": "the largest rise on the whole way from the reactants to the products, any desorption included, in eV", "methods_and_checks": [{"for": ["HF", "a group of the surface", "none"], "about": "Plane-wave PAW DFT on slabs in VASP 6.6.1, with no zero-point terms. A learned potential proposed the structures, r²SCAN+rVV10 converged them, and any other method is a single point on those. Where 17 saddles from the same search were set against experiments, mostly for small molecules on silicon and metals, r²SCAN+rVV10's energy from the gas was off by 0.38 eV on average (70% of their mean size), and too low in 16. Against seven measured activation energies of eliminations from silanes, halodisilanes and germanes in the gas, r²SCAN+rVV10 with zero-point terms was off by 0.18 eV on average (8%), and missed our mark on the changes between like reactions (0.28 eV off, or about 100% of their mean size). On those molecules ωB97M-V (7%) and CCSD(T) (5%) met our marks. The highest step of one atom's removal didn't predict the measured activation energies of eight whole etches of Si and SiO₂, and missed our mark. Three of those, all by halogens or their atoms, had a stage for which no path to a stable product was found, and the other five were off by 0.8 eV on average (about 80%). These checks, and any counts of repeated searches, are from calculations in our DFT code, another code. The quickest 26 of 28 steps that were searched afresh in both codes had the same sort of outcome, though in one a search found only a part of the path. Their r²SCAN+rVV10 barriers and other energies differed by a mean 0.018 eV (under 2%), and by at most 0.05 eV but for two reaction energies (0.13 and 0.28 eV), whose searches probably found different products. The other 2 weren't compared. RPBE has no dispersion term, so can put a state that dispersion binds, as it does a large adsorbed molecule, far too high. The methods' agreement is therefore also counted without it. A value “on a cluster” is a hybrid's on the slab, corrected to the named method on a cluster that is cut from it, and so isn't independent of that hybrid's."}, {"for": ["H₂O", "NH₃"], "about": "Plane-wave PAW DFT on slabs in VASP 6.6.1, with no zero-point terms. A learned potential proposed the structures, r²SCAN+rVV10 converged them, and any other method is a single point on those. Where 17 saddles from the same search were set against experiments, mostly for small molecules on silicon and metals, r²SCAN+rVV10's energy from the gas was off by 0.38 eV on average (70% of their mean size), and too low in 16. Against seven measured activation energies of eliminations from silanes, halodisilanes and germanes in the gas, r²SCAN+rVV10 with zero-point terms was off by 0.18 eV on average (8%), and missed our mark on the changes between like reactions (0.28 eV off, or about 100% of their mean size). On those molecules ωB97M-V (7%) and CCSD(T) (5%) met our marks. The highest step of one atom's removal didn't predict the measured activation energies of eight whole etches of Si and SiO₂, and missed our mark. Three of those, all by halogens or their atoms, had a stage for which no path to a stable product was found, and the other five were off by 0.8 eV on average (about 80%). These checks, and any counts of repeated searches, are from calculations in our DFT code, another code. The quickest 26 of 28 steps that were searched afresh in both codes had the same sort of outcome, though in one a search found only a part of the path. Their r²SCAN+rVV10 barriers and other energies differed by a mean 0.018 eV (under 2%), and by at most 0.05 eV but for two reaction energies (0.13 and 0.28 eV), whose searches probably found different products. The other 2 weren't compared. RPBE has no dispersion term, so can put a state that dispersion binds, as it does a large adsorbed molecule, far too high. The methods' agreement is therefore also counted without it."}], "members": [{"member": "HF", "note": "Its own record lists a doubt. Its path starts with one bond already parted, for which no saddle was located. In its adsorbed complex a proton is shared or has passed to a base.", "r²SCAN+rVV10": 2.02, "CCSD(T) on a cluster": 2.07, "HSE06-D3(BJ)": 2.12, "rev-vdW-DF2": 1.96, "RPBE": 1.98, "ωB97M-V on a cluster": 2.01}, {"member": "H₂O", "note": "No path was found."}, {"member": "NH₃", "note": "No path was found."}, {"member": "a group of the surface", "r²SCAN+rVV10": 1.91, "HSE06-D3(BJ)": 2.09, "rev-vdW-DF2": 1.89, "RPBE": 1.85, "ωB97M-V on a cluster": 2.04}, {"member": "none", "note": "Its own record lists a doubt.", "r²SCAN+rVV10": 1.7, "CCSD(T) on a cluster": 1.96, "HSE06-D3(BJ)": 1.82, "rev-vdW-DF2": 1.6, "RPBE": 1.67, "ωB97M-V on a cluster": 1.83}], "agreement": {"margin": 0.03, "all methods but CCSD(T) on a cluster and RPBE and ωB97M-V on a cluster": {"on_each_member's_sign": {"agree": 3, "disagree": 0}, "on_each_pair's_order": {"agree": 2, "disagree": 0, "too_close_to_tell": 1}}, "all methods": {"on_each_member's_sign": {"agree": 3, "disagree": 0}, "on_each_pair's_order": {"agree": 2, "disagree": 0, "too_close_to_tell": 1}}, "HSE06-D3(BJ) against r²SCAN+rVV10": {"on_each_member's_sign": {"agree": 3, "disagree": 0}, "on_each_pair's_order": {"agree": 2, "disagree": 0, "too_close_to_tell": 1}, "mean_difference": 0.133, "mean_absolute_difference_as_percent_of_the_mean_size": 7.1, "mean_absolute_difference_in_changes_between_members_as_percent_of_their_mean_size": 25.0}, "rev-vdW-DF2 against r²SCAN+rVV10": {"on_each_member's_sign": {"agree": 3, "disagree": 0}, "on_each_pair's_order": {"agree": 3, "disagree": 0}, "mean_difference": -0.06, "mean_absolute_difference_as_percent_of_the_mean_size": 3.2, "mean_absolute_difference_in_changes_between_members_as_percent_of_their_mean_size": 25.0}, "RPBE against r²SCAN+rVV10": {"on_each_member's_sign": {"agree": 3, "disagree": 0}, "on_each_pair's_order": {"agree": 3, "disagree": 0}, "mean_difference": -0.0433, "mean_absolute_difference_as_percent_of_the_mean_size": 2.3, "mean_absolute_difference_in_changes_between_members_as_percent_of_their_mean_size": 9.4}, "ωB97M-V on a cluster against r²SCAN+rVV10": {"on_each_member's_sign": {"agree": 3, "disagree": 0}, "on_each_pair's_order": {"agree": 2, "disagree": 0, "too_close_to_tell": 1}, "mean_difference": 0.0833, "mean_absolute_difference_as_percent_of_the_mean_size": 4.8, "mean_absolute_difference_in_changes_between_members_as_percent_of_their_mean_size": 43.8}, "CCSD(T) on a cluster against r²SCAN+rVV10": {"on_each_member's_sign": {"agree": 2, "disagree": 0}, "on_each_pair's_order": {"agree": 1, "disagree": 0}, "mean_difference": 0.155, "mean_absolute_difference_as_percent_of_the_mean_size": 8.3, "mean_absolute_difference_in_changes_between_members_as_percent_of_their_mean_size": 65.6}}}, {"quantity": "the saddle's energy from the gas, in eV", "methods_and_checks": [{"for": ["HF", "a group of the surface", "none"], "about": "Plane-wave PAW DFT on slabs in VASP 6.6.1, with no zero-point terms. A learned potential proposed the structures, r²SCAN+rVV10 converged them, and any other method is a single point on those. Where 17 saddles from the same search were set against experiments, mostly for small molecules on silicon and metals, r²SCAN+rVV10's energy from the gas was off by 0.38 eV on average (70% of their mean size), and too low in 16. Against seven measured activation energies of eliminations from silanes, halodisilanes and germanes in the gas, r²SCAN+rVV10 with zero-point terms was off by 0.18 eV on average (8%), and missed our mark on the changes between like reactions (0.28 eV off, or about 100% of their mean size). On those molecules ωB97M-V (7%) and CCSD(T) (5%) met our marks. The highest step of one atom's removal didn't predict the measured activation energies of eight whole etches of Si and SiO₂, and missed our mark. Three of those, all by halogens or their atoms, had a stage for which no path to a stable product was found, and the other five were off by 0.8 eV on average (about 80%). These checks, and any counts of repeated searches, are from calculations in our DFT code, another code. The quickest 26 of 28 steps that were searched afresh in both codes had the same sort of outcome, though in one a search found only a part of the path. Their r²SCAN+rVV10 barriers and other energies differed by a mean 0.018 eV (under 2%), and by at most 0.05 eV but for two reaction energies (0.13 and 0.28 eV), whose searches probably found different products. The other 2 weren't compared. RPBE has no dispersion term, so can put a state that dispersion binds, as it does a large adsorbed molecule, far too high. The methods' agreement is therefore also counted without it. A value “on a cluster” is a hybrid's on the slab, corrected to the named method on a cluster that is cut from it, and so isn't independent of that hybrid's."}, {"for": ["H₂O", "NH₃"], "about": "Plane-wave PAW DFT on slabs in VASP 6.6.1, with no zero-point terms. A learned potential proposed the structures, r²SCAN+rVV10 converged them, and any other method is a single point on those. Where 17 saddles from the same search were set against experiments, mostly for small molecules on silicon and metals, r²SCAN+rVV10's energy from the gas was off by 0.38 eV on average (70% of their mean size), and too low in 16. Against seven measured activation energies of eliminations from silanes, halodisilanes and germanes in the gas, r²SCAN+rVV10 with zero-point terms was off by 0.18 eV on average (8%), and missed our mark on the changes between like reactions (0.28 eV off, or about 100% of their mean size). On those molecules ωB97M-V (7%) and CCSD(T) (5%) met our marks. The highest step of one atom's removal didn't predict the measured activation energies of eight whole etches of Si and SiO₂, and missed our mark. Three of those, all by halogens or their atoms, had a stage for which no path to a stable product was found, and the other five were off by 0.8 eV on average (about 80%). These checks, and any counts of repeated searches, are from calculations in our DFT code, another code. The quickest 26 of 28 steps that were searched afresh in both codes had the same sort of outcome, though in one a search found only a part of the path. Their r²SCAN+rVV10 barriers and other energies differed by a mean 0.018 eV (under 2%), and by at most 0.05 eV but for two reaction energies (0.13 and 0.28 eV), whose searches probably found different products. The other 2 weren't compared. RPBE has no dispersion term, so can put a state that dispersion binds, as it does a large adsorbed molecule, far too high. The methods' agreement is therefore also counted without it."}], "members": [{"member": "HF", "note": "Its own record lists a doubt. Its path starts with one bond already parted, for which no saddle was located. In its adsorbed complex a proton is shared or has passed to a base.", "r²SCAN+rVV10": 0.04, "CCSD(T) on a cluster": 0.45, "HSE06-D3(BJ)": 0.28, "rev-vdW-DF2": 0.05, "RPBE": 0.72, "ωB97M-V on a cluster": 0.26}, {"member": "H₂O", "note": "No path was found."}, {"member": "NH₃", "note": "No path was found."}, {"member": "a group of the surface", "r²SCAN+rVV10": 1.01, "HSE06-D3(BJ)": 1.24, "rev-vdW-DF2": 1.03, "RPBE": 1.34, "ωB97M-V on a cluster": 1.28}, {"member": "none", "note": "Its own record lists a doubt.", "r²SCAN+rVV10": 0.83, "CCSD(T) on a cluster": 1.14, "HSE06-D3(BJ)": 0.99, "rev-vdW-DF2": 0.76, "RPBE": 1.17, "ωB97M-V on a cluster": 0.99}], "agreement": {"margin": 0.03, "all methods but CCSD(T) on a cluster and RPBE and ωB97M-V on a cluster": {"on_each_member's_sign": {"agree": 3, "disagree": 0}, "on_each_pair's_order": {"agree": 3, "disagree": 0}}, "all methods": {"on_each_member's_sign": {"agree": 3, "disagree": 0}, "on_each_pair's_order": {"agree": 3, "disagree": 0}}, "HSE06-D3(BJ) against r²SCAN+rVV10": {"on_each_member's_sign": {"agree": 3, "disagree": 0}, "on_each_pair's_order": {"agree": 3, "disagree": 0}, "mean_difference": 0.21, "mean_absolute_difference_as_percent_of_the_mean_size": 33.5, "mean_absolute_difference_in_changes_between_members_as_percent_of_their_mean_size": 8.2}, "rev-vdW-DF2 against r²SCAN+rVV10": {"on_each_member's_sign": {"agree": 3, "disagree": 0}, "on_each_pair's_order": {"agree": 3, "disagree": 0}, "mean_difference": -0.0133, "mean_absolute_difference_as_percent_of_the_mean_size": 5.3, "mean_absolute_difference_in_changes_between_members_as_percent_of_their_mean_size": 9.3}, "RPBE against r²SCAN+rVV10": {"on_each_member's_sign": {"agree": 3, "disagree": 0}, "on_each_pair's_order": {"agree": 3, "disagree": 0}, "mean_difference": 0.45, "mean_absolute_difference_as_percent_of_the_mean_size": 71.8, "mean_absolute_difference_in_changes_between_members_as_percent_of_their_mean_size": 36.1}, "ωB97M-V on a cluster against r²SCAN+rVV10": {"on_each_member's_sign": {"agree": 3, "disagree": 0}, "on_each_pair's_order": {"agree": 3, "disagree": 0}, "mean_difference": 0.217, "mean_absolute_difference_as_percent_of_the_mean_size": 34.6, "mean_absolute_difference_in_changes_between_members_as_percent_of_their_mean_size": 11.3}, "CCSD(T) on a cluster against r²SCAN+rVV10": {"on_each_member's_sign": {"agree": 2, "disagree": 0}, "on_each_pair's_order": {"agree": 1, "disagree": 0}, "mean_difference": 0.36, "mean_absolute_difference_as_percent_of_the_mean_size": 82.8, "mean_absolute_difference_in_changes_between_members_as_percent_of_their_mean_size": 12.7}}}, {"quantity": "the adsorption energy, in eV", "methods_and_checks": [{"for": ["HF", "a group of the surface", "none"], "about": "Plane-wave PAW DFT on slabs in VASP 6.6.1, with no zero-point terms. A learned potential proposed the structures, r²SCAN+rVV10 converged them, and any other method is a single point on those. Where 17 saddles from the same search were set against experiments, mostly for small molecules on silicon and metals, r²SCAN+rVV10's energy from the gas was off by 0.38 eV on average (70% of their mean size), and too low in 16. Against seven measured activation energies of eliminations from silanes, halodisilanes and germanes in the gas, r²SCAN+rVV10 with zero-point terms was off by 0.18 eV on average (8%), and missed our mark on the changes between like reactions (0.28 eV off, or about 100% of their mean size). On those molecules ωB97M-V (7%) and CCSD(T) (5%) met our marks. The highest step of one atom's removal didn't predict the measured activation energies of eight whole etches of Si and SiO₂, and missed our mark. Three of those, all by halogens or their atoms, had a stage for which no path to a stable product was found, and the other five were off by 0.8 eV on average (about 80%). These checks, and any counts of repeated searches, are from calculations in our DFT code, another code. The quickest 26 of 28 steps that were searched afresh in both codes had the same sort of outcome, though in one a search found only a part of the path. Their r²SCAN+rVV10 barriers and other energies differed by a mean 0.018 eV (under 2%), and by at most 0.05 eV but for two reaction energies (0.13 and 0.28 eV), whose searches probably found different products. The other 2 weren't compared. RPBE has no dispersion term, so can put a state that dispersion binds, as it does a large adsorbed molecule, far too high. The methods' agreement is therefore also counted without it. A value “on a cluster” is a hybrid's on the slab, corrected to the named method on a cluster that is cut from it, and so isn't independent of that hybrid's."}, {"for": ["NH₃"], "about": "Plane-wave PAW DFT on slabs in VASP 6.6.1, with no zero-point terms. A learned potential proposed the structures, r²SCAN+rVV10 converged them, and any other method is a single point on those. Where 17 saddles from the same search were set against experiments, mostly for small molecules on silicon and metals, r²SCAN+rVV10's energy from the gas was off by 0.38 eV on average (70% of their mean size), and too low in 16. Against seven measured activation energies of eliminations from silanes, halodisilanes and germanes in the gas, r²SCAN+rVV10 with zero-point terms was off by 0.18 eV on average (8%), and missed our mark on the changes between like reactions (0.28 eV off, or about 100% of their mean size). On those molecules ωB97M-V (7%) and CCSD(T) (5%) met our marks. The highest step of one atom's removal didn't predict the measured activation energies of eight whole etches of Si and SiO₂, and missed our mark. Three of those, all by halogens or their atoms, had a stage for which no path to a stable product was found, and the other five were off by 0.8 eV on average (about 80%). These checks, and any counts of repeated searches, are from calculations in our DFT code, another code. The quickest 26 of 28 steps that were searched afresh in both codes had the same sort of outcome, though in one a search found only a part of the path. Their r²SCAN+rVV10 barriers and other energies differed by a mean 0.018 eV (under 2%), and by at most 0.05 eV but for two reaction energies (0.13 and 0.28 eV), whose searches probably found different products. The other 2 weren't compared. RPBE has no dispersion term, so can put a state that dispersion binds, as it does a large adsorbed molecule, far too high. The methods' agreement is therefore also counted without it."}], "members": [{"member": "HF", "note": "Its own record lists a doubt. Its path starts with one bond already parted, for which no saddle was located. In its adsorbed complex a proton is shared or has passed to a base.", "r²SCAN+rVV10": -1.98, "CCSD(T) on a cluster": -1.61, "HSE06-D3(BJ)": -1.84, "rev-vdW-DF2": -1.91, "RPBE": -1.26, "ωB97M-V on a cluster": -1.75}, {"member": "NH₃", "r²SCAN+rVV10": -1.47, "HSE06-D3(BJ)": -1.42, "rev-vdW-DF2": -1.43, "RPBE": -0.71}, {"member": "a group of the surface", "r²SCAN+rVV10": -0.9, "HSE06-D3(BJ)": -0.85, "rev-vdW-DF2": -0.86, "RPBE": -0.51, "ωB97M-V on a cluster": -0.76}, {"member": "none", "note": "Its own record lists a doubt.", "r²SCAN+rVV10": -0.88, "CCSD(T) on a cluster": -0.81, "HSE06-D3(BJ)": -0.83, "rev-vdW-DF2": -0.84, "RPBE": -0.5, "ωB97M-V on a cluster": -0.85}], "agreement": {"margin": 0.03, "all methods but CCSD(T) on a cluster and RPBE and ωB97M-V on a cluster": {"on_each_member's_sign": {"agree": 4, "disagree": 0}, "on_each_pair's_order": {"agree": 5, "disagree": 0, "too_close_to_tell": 1}}, "all methods": {"on_each_member's_sign": {"agree": 4, "disagree": 0}, "on_each_pair's_order": {"agree": 5, "disagree": 0, "too_close_to_tell": 1}}, "HSE06-D3(BJ) against r²SCAN+rVV10": {"on_each_member's_sign": {"agree": 4, "disagree": 0}, "on_each_pair's_order": {"agree": 5, "disagree": 0, "too_close_to_tell": 1}, "mean_difference": 0.0725, "mean_absolute_difference_as_percent_of_the_mean_size": 5.5, "mean_absolute_difference_in_changes_between_members_as_percent_of_their_mean_size": 7.0}, "rev-vdW-DF2 against r²SCAN+rVV10": {"on_each_member's_sign": {"agree": 4, "disagree": 0}, "on_each_pair's_order": {"agree": 5, "disagree": 0, "too_close_to_tell": 1}, "mean_difference": 0.0475, "mean_absolute_difference_as_percent_of_the_mean_size": 3.6, "mean_absolute_difference_in_changes_between_members_as_percent_of_their_mean_size": 2.3}, "RPBE against r²SCAN+rVV10": {"on_each_member's_sign": {"agree": 4, "disagree": 0}, "on_each_pair's_order": {"agree": 5, "disagree": 0, "too_close_to_tell": 1}, "mean_difference": 0.562, "mean_absolute_difference_as_percent_of_the_mean_size": 43.0, "mean_absolute_difference_in_changes_between_members_as_percent_of_their_mean_size": 38.0}, "ωB97M-V on a cluster against r²SCAN+rVV10": {"on_each_member's_sign": {"agree": 3, "disagree": 0}, "on_each_pair's_order": {"agree": 2, "disagree": 0, "too_close_to_tell": 1}, "mean_difference": 0.133, "mean_absolute_difference_as_percent_of_the_mean_size": 10.6, "mean_absolute_difference_in_changes_between_members_as_percent_of_their_mean_size": 18.2}, "CCSD(T) on a cluster against r²SCAN+rVV10": {"on_each_member's_sign": {"agree": 2, "disagree": 0}, "on_each_pair's_order": {"agree": 1, "disagree": 0}, "mean_difference": 0.22, "mean_absolute_difference_as_percent_of_the_mean_size": 15.4, "mean_absolute_difference_in_changes_between_members_as_percent_of_their_mean_size": 27.3}}}, {"quantity": "the reaction energy, in eV", "methods_and_checks": [{"for": ["HF", "a group of the surface", "none"], "about": "Plane-wave PAW DFT on slabs in VASP 6.6.1, with no zero-point terms. A learned potential proposed the structures, r²SCAN+rVV10 converged them, and any other method is a single point on those. Where 17 saddles from the same search were set against experiments, mostly for small molecules on silicon and metals, r²SCAN+rVV10's energy from the gas was off by 0.38 eV on average (70% of their mean size), and too low in 16. Against seven measured activation energies of eliminations from silanes, halodisilanes and germanes in the gas, r²SCAN+rVV10 with zero-point terms was off by 0.18 eV on average (8%), and missed our mark on the changes between like reactions (0.28 eV off, or about 100% of their mean size). On those molecules ωB97M-V (7%) and CCSD(T) (5%) met our marks. The highest step of one atom's removal didn't predict the measured activation energies of eight whole etches of Si and SiO₂, and missed our mark. Three of those, all by halogens or their atoms, had a stage for which no path to a stable product was found, and the other five were off by 0.8 eV on average (about 80%). These checks, and any counts of repeated searches, are from calculations in our DFT code, another code. The quickest 26 of 28 steps that were searched afresh in both codes had the same sort of outcome, though in one a search found only a part of the path. Their r²SCAN+rVV10 barriers and other energies differed by a mean 0.018 eV (under 2%), and by at most 0.05 eV but for two reaction energies (0.13 and 0.28 eV), whose searches probably found different products. The other 2 weren't compared. RPBE has no dispersion term, so can put a state that dispersion binds, as it does a large adsorbed molecule, far too high. The methods' agreement is therefore also counted without it. A value “on a cluster” is a hybrid's on the slab, corrected to the named method on a cluster that is cut from it, and so isn't independent of that hybrid's. A relay comes back unchanged, so it can't change this energy. Any differences here only show which forms of the surface and the product each case's search found."}, {"for": ["H₂O", "NH₃"], "about": "Plane-wave PAW DFT on slabs in VASP 6.6.1, with no zero-point terms. A learned potential proposed the structures, r²SCAN+rVV10 converged them, and any other method is a single point on those. Where 17 saddles from the same search were set against experiments, mostly for small molecules on silicon and metals, r²SCAN+rVV10's energy from the gas was off by 0.38 eV on average (70% of their mean size), and too low in 16. Against seven measured activation energies of eliminations from silanes, halodisilanes and germanes in the gas, r²SCAN+rVV10 with zero-point terms was off by 0.18 eV on average (8%), and missed our mark on the changes between like reactions (0.28 eV off, or about 100% of their mean size). On those molecules ωB97M-V (7%) and CCSD(T) (5%) met our marks. The highest step of one atom's removal didn't predict the measured activation energies of eight whole etches of Si and SiO₂, and missed our mark. Three of those, all by halogens or their atoms, had a stage for which no path to a stable product was found, and the other five were off by 0.8 eV on average (about 80%). These checks, and any counts of repeated searches, are from calculations in our DFT code, another code. The quickest 26 of 28 steps that were searched afresh in both codes had the same sort of outcome, though in one a search found only a part of the path. Their r²SCAN+rVV10 barriers and other energies differed by a mean 0.018 eV (under 2%), and by at most 0.05 eV but for two reaction energies (0.13 and 0.28 eV), whose searches probably found different products. The other 2 weren't compared. RPBE has no dispersion term, so can put a state that dispersion binds, as it does a large adsorbed molecule, far too high. The methods' agreement is therefore also counted without it. A relay comes back unchanged, so it can't change this energy. Any differences here only show which forms of the surface and the product each case's search found."}], "members": [{"member": "HF", "note": "Its own record lists a doubt. In its adsorbed complex a proton is shared or has passed to a base. It's to the lowest product found. The path's own is -0.52 eV in r²SCAN+rVV10.", "r²SCAN+rVV10": -0.85, "HSE06-D3(BJ)": -0.64, "rev-vdW-DF2": -0.77, "RPBE": -0.45}, {"member": "H₂O", "note": "It's to the lowest product found. The first search's product gives -0.60 eV in r²SCAN+rVV10.", "r²SCAN+rVV10": -0.85, "HSE06-D3(BJ)": -0.63, "rev-vdW-DF2": -0.77, "RPBE": -0.45}, {"member": "NH₃", "note": "It's to the lowest product found. The first search's product gives -0.60 eV in r²SCAN+rVV10.", "r²SCAN+rVV10": -0.85, "HSE06-D3(BJ)": -0.63, "rev-vdW-DF2": -0.77, "RPBE": -0.45}, {"member": "a group of the surface", "note": "It's to the lowest product found. The path's own is -0.49 eV in r²SCAN+rVV10.", "r²SCAN+rVV10": -0.85, "HSE06-D3(BJ)": -0.63, "rev-vdW-DF2": -0.76, "RPBE": -0.45}, {"member": "none", "note": "Its own record lists a doubt. It's to the lowest product found. The path's own is -0.60 eV in r²SCAN+rVV10.", "r²SCAN+rVV10": -0.85, "HSE06-D3(BJ)": -0.63, "rev-vdW-DF2": -0.77, "RPBE": -0.45}], "agreement": {"margin": 0.03, "all methods but RPBE": {"on_each_member's_sign": {"agree": 5, "disagree": 0}, "on_each_pair's_order": {"agree": 0, "disagree": 0, "too_close_to_tell": 10}}, "all methods": {"on_each_member's_sign": {"agree": 5, "disagree": 0}, "on_each_pair's_order": {"agree": 0, "disagree": 0, "too_close_to_tell": 10}}, "HSE06-D3(BJ) against r²SCAN+rVV10": {"on_each_member's_sign": {"agree": 5, "disagree": 0}, "on_each_pair's_order": {"agree": 0, "disagree": 0, "too_close_to_tell": 10}, "mean_difference": 0.218, "mean_absolute_difference_as_percent_of_the_mean_size": 25.6, "mean_absolute_difference_in_changes_between_members_as_percent_of_their_mean_size": null}, "rev-vdW-DF2 against r²SCAN+rVV10": {"on_each_member's_sign": {"agree": 5, "disagree": 0}, "on_each_pair's_order": {"agree": 0, "disagree": 0, "too_close_to_tell": 10}, "mean_difference": 0.082, "mean_absolute_difference_as_percent_of_the_mean_size": 9.6, "mean_absolute_difference_in_changes_between_members_as_percent_of_their_mean_size": null}, "RPBE against r²SCAN+rVV10": {"on_each_member's_sign": {"agree": 5, "disagree": 0}, "on_each_pair's_order": {"agree": 0, "disagree": 0, "too_close_to_tell": 10}, "mean_difference": 0.4, "mean_absolute_difference_as_percent_of_the_mean_size": 47.1, "mean_absolute_difference_in_changes_between_members_as_percent_of_their_mean_size": null}}}]}